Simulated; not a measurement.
{"material": "amorphous Dy₂Zn₂O₅ on GaN", "family": "amorphous insulators on GaN and silicon carbide", "design": {"channel": "GaN", "host": "Zn", "guest": "Dy", "share": 0.5, "nitrogen": 0}, "what": "band alignment of amorphous Dy₂Zn₂O₅ on GaN(0001)", "method": "The line-up is the mean of 10 stacks in r²SCAN, and the insulator's edges are the median of 6 vibrating cells in dielectric-dependent PBE0. All were quenched with the learned potential PET-MAD. The channel's edges are HSE06's, with spin–orbit coupling. The code is our DFT code, but for the channel's lattice and spin–orbit shift and the permittivity, which are VASP's. The interfaces are abrupt, with no interlayer. A stack has a gap if r²SCAN gives it over 0.3 eV at its one k-point. The others are averaged in, and the barriers are unsound if they are the majority. The optical permittivity is from r²SCAN in VASP.", "check_against_measurements": {"summary": "Barriers for holes were compared with 18 photoemission values from three groups, mostly of simple oxides on GaN. A change of insulator within one group's values was 0.63 eV off, against 1.03 eV for predicting no change, but among the metal oxides alone it was hardly better than predicting no change. Barriers for electrons failed the same check (1.6 eV off, no better than no change), and oxynitrides, the interface's own dipole and the other properties are unchecked.", "properties": {"barrier for holes": {"bar": "missed, with an error in a change of 0.63 eV, where 0.5 was allowed and predicting no change gives 1.03", "least_change_taken_as_resolved": "0.65 eV"}}, "failed": {"barrier for electrons": "an error in a change of 1.63 eV, against a bar of 0.50 and 1.60 for predicting no change"}}, "known_limit": "Against 12 measured cases on GaN and SiC, ten of this method's conduction edges were within about 0.8 eV, as often high as low. MgO's was about 3 eV too low, and that of an oxide of Al and Ti 1.5 eV too high. So a change in the barrier for electrons between insulators was no better than predicting none. Where our DFT code holds a lanthanide's 4f shell in the core, it uses pslibrary's PAW files with an added f projector. That projector was set by agreement with VASP, so a repeat in VASP isn't wholly independent.", "caveats": ["The learned potential treated Dy as Y. DFT has Dy with its 4f shell in the core, so the edges leave out any 4f levels.", "By our own rule, a cell is partly crystallised if its cations' strongest Bragg peak is over half a perfect crystal's. Glassy ones have 0.15 to 0.4 of it, and some lie between.", "The hybrid's gaps of these glasses can miss those of real films by about 2 eV either way. Silica's is 9.9 eV against a measured 8.9 (Afanas'ev and Stesmans, 2000), and MgO's barriers on GaN are 2.3 eV for holes and 0.1 for electrons, against a measured 1.2 and 2.8 (Supardan and colleagues, 2019)."], "against_photoemission": "This very pair wasn't compared. In the check's ZnO on GaN, the barrier for holes is 0.71 eV below one group's measured value. This design may miss by another amount.", "percent_of_stacks_with_a_gap": 100.0, "channel_gap_ev": 3.154, "values": {"electron_barrier_ev": 0.205, "hole_barrier_ev": 1.002, "insulator_gap_ev": 4.362, "density_g_cm3": 7.288, "optical_permittivity": 3.955}, "standard_errors_of_sampling": {"electron_barrier_ev": 0.095, "hole_barrier_ev": 0.086, "insulator_gap_ev": 0.049, "density_g_cm3": 0.084, "optical_permittivity": 0.035}, "partly_crystallised_but_counted_with_the_rest": {"stacks": "0 of 10", "cells_of_the_glass": "0 of 6"}, "definitions": "The barrier for holes is the channel's valence edge less the insulator's, and that for electrons is the insulator's conduction edge less the channel's. By our own rule, the glass's valence edge passes over one filled level for every 20 anions, which in oxides usually puts it 0.2 to 0.7 eV under the highest, and with nitrogen can put it further. Its conduction edge passes over up to as many empty levels that are spread over fewer than ten atoms.", "run_times": ["r²SCAN and HSE06 on the channel's crystal in our DFT code (4 atoms): 11 s on 16 vCPUs (Intel Xeon).", "melt, quench and vibrations of the glass with PET-MAD, 6 runs (117 atoms): 1,708 to 1,811 s each on 4 vCPUs (AMD EPYC).", "r²SCAN relaxation of the glass in our DFT code, 6 runs (117 atoms): 115 to 1,409 s each on 16 vCPUs (AMD EPYC).", "levels of the glass in our DFT code, once with HSE06 and twice with dielectric-dependent PBE0, 6 runs (117 atoms): 348 to 911 s each on 16 vCPUs (AMD EPYC, Intel Xeon).", "melt and quench of the insulator on the channel with PET-MAD, 10 runs (294 atoms): 773 to 1,813 s each on 16 vCPUs (AMD EPYC, Intel Xeon).", "r²SCAN relaxation of the stack in our DFT code, 10 runs (384 atoms): 349 to 918 s each on 16 vCPUs (AMD EPYC)."]}